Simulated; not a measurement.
{"formula": "NaMoCl6", "space_group": "P4_2/m", "property": "refractive index and optical absorption", "method": {"name": "r²SCAN+U+rVV10 by independent particles, moved to HSE06's gap, without excitons, local fields, phonons or spin–orbit coupling", "program": "dft", "known_error": "We have no test on magnets, and in our tests on 54 other crystals with direct gaps over 1.2 eV, it missed the refractive index measured below the gap by 3% on average."}, "notes": ["In a magnet one shift for all transitions is crude, and those within an ion's own shell, which colour many such crystals, are missing.", "The onsets share the error of HSE06's gap. In our one test on a magnet of a 4d or 5d metal HSE06's gap was about 2 eV wider than the measured one, and in 44 magnetic insulators of 3d metals it missed by 0.7 eV on average.", "The remaining notes are on the crystal's structure and ground state.", "r²SCAN+U+rVV10 can choose the wrong magnetic order, or give one to a crystal that really has none."], "caution": "Some of these results are doubtful; see the notes after them.", "structure": {"cell": {"a": 6.185, "c": 10.525}, "sites": [["Na", "2e", 0, 0, 0.25], ["Mo", "2c", 0, 0.5, 0], ["Cl", "4j", 0.2146, 0.1845, 0], ["Cl", "8k", 0.2247, 0.6497, 0.1549]], "relaxed_in": "r²SCAN+U+rVV10 (U = 2.7 eV on Mo)", "starting_structure": "a calculated one from the Open Quantum Materials Database"}, "values": {"refractive_index_at_long_wavelengths": 2.22, "electronic_permittivity": 4.91, "refractive_index_at_589_nm": 3.1, "refractive_index_at_589_nm_by_polarisation": {"across c": 3.2, "along c": 2.9}, "birefringence_at_long_wavelengths": 0.029, "birefringence_at_589_nm": 0.32, "abbe_number": null, "onset_of_direct_absorption_at_1_per_μm_eV": 1.57, "onset_above_band_gap_eV": 0.14, "onset_of_direct_absorption_at_10_per_μm_eV": 2.14, "direct_absorption_at_589_nm_per_μm": 6.8, "efficiency_of_an_ideal_solar_cell_0.5_μm_thick_by_direct_absorption_percent": 20.5}, "ground_state": {"method": "r²SCAN+U+rVV10", "program": "dft", "energy_above_hull_meV_per_atom": 24, "magnetic_order": "antiferromagnetic"}, "notes_on_the_results": {"notes": ["Every transition is moved up by 0.34 eV, which makes the least direct gap 1.48 eV, as in HSE06. The band gap in HSE06 is 1.43 eV, and without phonons nothing is absorbed between the two.", "The transition across r²SCAN+U+rVV10's least direct gap is forbidden or nearly so: its Kane energy 2|p|²/m is under 0.01 eV. No transition at that point up to 3.0 eV higher has a mean Kane energy of 1 eV.", "Some polarisation reaches 1 per μm at 1.54 eV, but from 1.73 to 1.99 eV none does, and only at 2.01 eV do they all. By axis, it is first reached at 1.64 eV across c and 1.54 eV along c. In between, the strongest absorption falls back to 0.00 per μm, at 1.82 eV.", "Up to 8 eV, the mean ε₂, smoothed by 0.1 eV, has peaks of 0.32 at 1.6 eV, 4.6 at 2.6 eV, 4.1 at 5.7 eV and 4.5 at 7.2 eV.", "Light of 589 nm lies above the direct gap, so the index there is the real part of a complex one, which we haven't tested and which can change fast with the wavelength. The mean index doesn't rise from 656 nm to 486, where it is 2.62 and 2.55, so it has no Abbe number.", "Sunlight (AM1.5G) offers 31.7 mA/cm² above the band gap of 1.43 eV, of which a film 500 nm thick on a mirror, with no reflection at its front, absorbs 19.9 by direct transitions. With only the radiative loss of a perfect absorber with that gap, a film's efficiency would be 20.5%.", "The order of its spins splits polarisations that the given structure makes alike, so the spread of the onsets is unsure, and the birefringence may owe something to that order.", "A weaker band lies below the main absorption, and the onset at 1 per μm may be either's.", "The remaining notes are on the crystal's structure and ground state.", "Another structure of this formula, one built by analogy with a form of NaNbCl₆, in space group P2_1/c, lies 10 meV per atom below the crystal.", "The gap in r²SCAN+U+rVV10 may be too narrow, but a U on Mo or W can also open a gap in a crystal that is really a metal."]}, "run_times": {"this_property": ["HSE06 single point with band energies, 2 runs (32 atoms, 8 k-points, bands at 4 k-points, spin-polarised): 79 to 98 s each on 32 vCPUs (Intel Xeon).", "PBEsol+U single point, 2 runs (32 atoms, 4 k-points, spin-polarised): 18 to 20 s each on 4 vCPUs (Intel Xeon).", "PBEsol+U search for the lowest filling of the orbitals (32 atoms, 4 k-points, spin-polarised, light settings): 4.8 min on 4 vCPUs (Intel Xeon).", "r²SCAN+U+rVV10 single point with independent-particle optics (32 atoms, 54 k-points, 296 bands, k·p interpolation between the k-points, spin-polarised): 4.7 min on 16 vCPUs (Intel Xeon).", "r²SCAN+U+rVV10 single point with independent-particle optics (32 atoms, 54 k-points, 1 k-point for the optics, 68 empty bands, spin-polarised): 55 s on 16 vCPUs (Intel Xeon).", "Together these used 3.4 vCPU-hours."]}}